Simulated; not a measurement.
{"formula": "Zr2WO4(PO4)2", "space_group": "Pbcn", "property": "point defect", "of": {"defect": "interstitial H"}, "method": {"name": "DD-RSH-CAM supercell at one k-point, with the atoms held where r²SCAN left them after a search in PBEsol, and corrected for its size", "program": "VASP 6.6.1, with our DFT code for the band gap and the permittivities, and pydefect 0.10.1 for the correction"}, "notes": ["Charges from +1 to −1 were calculated, in a supercell of 68 atoms whose images lie 9.2 Å apart. There, at one mean-value k-point, away from Γ, VASP relaxed eleven defect structures with PBEsol, and then, with r²SCAN, the best at each charge that the defect held. A relaxation stops, often at its first step in the second functional, once it is predicted to gain under 4 meV more in the first or 8 meV in the second, and that gain is counted. One that runs out of steps may have up to 50 meV left. The size correction (after Kumagai and Oba) uses a static permittivity of 8.0 to 9.4 by axis.", "Only its likeliest places were calculated, so a lower one may have been missed. Only the nearest neighbours are listed, so longer bonds may be left out.", "The remaining notes are on the crystal's structure and ground state.", "In a wide-gap oxide of Ti, V, Nb, Ta, Mo or W, the gap in r²SCAN is typically 0 to 15% below the measured edge of absorption, by our tests."], "caution": "Some of these results are doubtful; see the notes after them.", "values": {"host_band_gap_eV": 7.57, "stable_charges": [1, -1], "transition_levels": [{"charges": "+1/-1", "above_valence_band_eV": 5.81, "below_conduction_band_eV": 1.77}]}, "structure": {"cell": {"a": 12.385, "b": 9.23, "c": 9.407}, "sites": [["Zr", "8d", 0.1307, 0.226, 0.0479], ["W", "4c", 0, 0.5384, 0.25], ["P", "8d", 0.1433, 0.1169, 0.3947], ["O", "8d", 0.0279, 0.1698, 0.4168], ["O", "8d", 0.0701, 0.3503, 0.8727], ["O", "8d", 0.0939, 0.4263, 0.1602], ["O", "8d", 0.1517, 0.0449, 0.9289], ["O", "8d", 0.1764, 0.1412, 0.239], ["O", "8d", 0.2192, 0.2008, 0.4935]], "relaxed_in": "r²SCAN", "starting_structure": "a calculated one from the Materials Project"}, "ground_state": {"method": "r²SCAN", "program": "our DFT code", "energy_above_hull_meV_per_atom": 5, "magnetic_order": "none"}, "notes_on_the_results": {"notes": ["VASP then ran DD-RSH-CAM on four of the defect's structures and on the perfect cell, with the atoms held. Those are the states that were stable in r²SCAN or might become so, and the hybrid hasn't tested any other charge. The valence-band top is the perfect cell's highest level, moved by r²SCAN's step from its k-point to the true top, and the gap of 7.6 eV is DD-RSH-CAM's by our DFT code. These values leave out spin–orbit coupling, which narrows the ground state's gap by 0.02 eV. DD-RSH-CAM's share of exact exchange falls from 100% at short range to 33% at long range, which is the inverse of the crystal's electronic permittivity, and is half way between at 0.4 Å. Where a band edge is made of d levels whose shell isn't full, DD-RSH-CAM's gap can be far too wide: by 1 to 3 eV in the monoxides from MnO to NiO (Liu et al., 2020, J. Phys.: Condens. Matter 32, 015502). In our tests it is 0.7 eV too wide in TiO₂, whose shell is empty, and in LiCoO₂, whose cobalt has no moment, it is 6.5 eV where HSE06 gives 4.2.", "As the Fermi level rises through the gap, the defect's charge goes from +1 to −1. (+1/−1) lies 5.81 eV above the valence-band top and 1.77 eV below the conduction-band bottom. It takes more than one electron at once (negative U), and there the charge 0 lies 0.10 eV higher.", "Counting from the valence-band top, the study from r²SCAN's energies, in HSE06's gap of 5.3 eV, has (+1/0) at 3.90 eV; (0/−1) unsettled at 4.25 eV. That puts (+1/0) 1.38 eV below HSE06's conduction-band bottom. That study's energy at a charge of 0 isn't plain r²SCAN's, whose self-interaction tends to spread a carrier. The trapped electron's energy is taken from its orbital, as calculated in the same structure without that carrier.", "At a charge of +1, it has 1 O at 1.01 Å. At a charge of −1, it has 1 W at 1.72 Å.", "At a charge of −1, DD-RSH-CAM leaves a force of 0.8 eV/Å, net of any in the perfect cell, on an atom, so that state might gain up to some tenths of an eV by relaxing. With self-interaction taken out, the study in r²SCAN traps an electron 1.38 eV from the conduction-band bottom, at a charge of 0. Methods can differ by half an eV or more on such a carrier, even on one structure."], "on_the_method": {"known_error": "This sort of defect wasn't checked systematically, but donors' levels deeper than 0.1 eV were 0.4 eV from measured ones on average, and anion vacancies' 0.2 eV."}}, "run_times": {"this_property": ["Our DFT code, r²SCAN DFPT permittivity and Born charges with their ground state (68 atoms, 8 k-points, further k-points of its own for the field's response): 80 s on 16 vCPUs (Intel Xeon).", "Our DFT code, RPA@r²SCAN dielectric matrix at one q-point with its ground state (68 atoms, 1 k-point, 4,486 empty bands, 100 eV screening cutoff): 9.8 min on 16 vCPUs (AMD EPYC).", "Our DFT code, DD-RSH-CAM single point (68 atoms, 4 k-points): 4.7 min on 32 vCPUs (AMD EPYC).", "Our DFT code, DD-RSH-CAM's screened stand-in single point with band energies (68 atoms, 4 k-points, bands at 3 k-points): 6.2 min on 32 vCPUs (Intel Xeon).", "Our DFT code, HSE06 single point with band energies (68 atoms, 4 k-points, bands at 3 k-points): 6.5 min on 32 vCPUs (AMD EPYC).", "Our DFT code, r²SCAN single point with band energies (68 atoms, 24 k-points, bands at 4 k-points): 24 s on 16 vCPUs (AMD EPYC).", "Our DFT code, r²SCAN DFPT Γ-point phonons, permittivity and Born charges with their ground state (68 atoms, 8 k-points, further k-points of its own for the field's response): 4.9 min on 16 vCPUs (AMD EPYC).", "pydefect, finite-size charge corrections, 21 runs: 2 to 4 s each on 4 vCPUs (AMD EPYC), summing to 60 s.", "Its runs, timed or not, include those on the perfect crystal, and the semilocal search for the defect's structures."]}}